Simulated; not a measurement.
{"property": "capture of carriers at a defect's level", "host": "4H-SiC", "formula": "SiC", "space_group": "P6_3mc", "defect": "Sc on a site of Si next to an interstitial O", "symbol": "Sc_Si–O_i", "level": "(0/-1)", "lies_on": "the quasi-cubic site of Si", "series": ["Capture at the levels of Sc_Si–O_i in 4H-SiC", "Capture at the (0/-1) level of Sc_Si in 4H-SiC, alone and with a neighbouring defect", "Capture at the (0/-1) level of O_i in 4H-SiC, alone and with a neighbouring defect"], "method": "Every value is calculated by DFT, and not measured, in our plane-wave PAW DFT code. Each is under its method's name: the screened hybrid HSE06; DD-r²SCAN, which is r²SCAN with a share of 1/ε∞ = 0.151 of unscreened exact exchange; the middle-range hybrid HISS; or plain r²SCAN, whose gap is too narrow. The cell has 160 sites, on r²SCAN's lattice, with a shifted 2×2×2 k-mesh and smooth cutoffs centred on 510 eV (HSE06 and HISS) and 540 eV (DD-r²SCAN and r²SCAN). Each charge's start came from a search of many sites, shapes and spins in r²SCAN and HSE06, on an earlier build. HSE06 relaxed those starts. To find two states that a downhill path joins, one charge's structure is then given the other charge and relaxed. Each method relaxed both states at those spins, and followed each along the line through the minima, with closed shells kept unpolarised. Lower electronic states were searched for at both minima's structures, and not at the other points. The points take a looser SCF tolerance than the default, which moved a test's energy by under 0.2 meV. Where the carrier leaves its orbital on the defect, the difference of the two curves is extended as a straight line. Levels have Kumagai and Oba's correction (Phys. Rev. B 89, 195205), and count from that method's own band edges. The ions beyond the cell are added, as a second vibration that a point charge displaces, to the relaxation energies, Huang–Rhys factors, light, barriers and cross-sections. Cross-sections follow Alkauskas, Yan and Van de Walle (Phys. Rev. B 90, 075202), on each method's anharmonic curves. All take HSE06's electron–phonon coupling with the bands within 26 meV of the edge, uncorrected for the cell's charge, and a point charge's Sommerfeld factor at HSE06's harmonic mean mass. That analysis is by our own code. There is no spin–orbit coupling, dispersion term, vibrational entropy or narrowing of the gap by vibrations.", "lab_check": {"result": "This kind missed most of the marks that were set before it was compared with measurements. Only its levels passed. The figures are HSE06's, mostly for Si, Ge and GaN, and no gate oxide or silicon nitride was checked.", "levels": "Passed in HSE06 and DD-r²SCAN, and missed in the other two. 55 of 57 were found, and missed by 0.13 eV on average (10% of the gap), and by up to 0.67. DD-r²SCAN's missed by 0.13, HISS's by 0.18 and r²SCAN's by 0.28. Differences within a host missed by 0.14 eV, which is 90% of their mean size, though those over 0.2 eV had the right sign in 93% of pairs. The only three in oxides (Ga₂O₃ and ZnO) were all about 0.4 eV too shallow (34 to 71% of their depth). HSE06's gaps of GaN and AlN are 8% too narrow, and the other hybrids' 5 to 16% too wide. Oxides' gaps may be further off.", "relaxation_energies": "Missed. 20 were too large by 0.17 eV on average (53% of the measured mean), as an offset and not a factor, and the other hybrids' were larger still. In GaN about 0.07 eV of that comes from how the measured ones are defined. Changes within a host were good to 28%, and those over 0.1 eV had the right sign in 96% of pairs. Ten phonon energies were 37% too low, largely as they leave out the ions beyond the cell.", "light": "Missed. All 16 energies were too low, by 0.45 eV on average (17%; DD-r²SCAN's missed by 12% and HISS's by 11%) and by up to 1.3 in ZnO, though changes over 0.2 eV within a host all had the right sign. Ten widths in GaN were within 11% on average, but their order was unreliable.", "cross_sections": "Missed badly. 30 of 44 got a value. The 16 that release under three times their relaxation energy were off by a median factor of 10, and by up to 10⁵. The other 14 were off by a median factor of about 6,000, and by up to 10¹⁰ or more, nearly all too low, as were all 7 at attractive centres.", "barriers": "Missed. The cross-sections' own had a value for only 11, which missed by 0.02 eV on average, or as much as their size. Of the 16 classical barriers on the curves, 8 were under 0.1 eV, and the rest were 0.12 to 2.3 eV. So a high barrier or a small cross-section here doesn't show that the real capture is slow."}, "known_error": "A random sample, of 69 levels of 25 defects, was repeated in HSE06 in a cell about twice as large, at one k-point. In gaps over 2 eV the levels moved by 0.3% of the gap on average, the relaxation energies by 1.5% of their mean and the barriers by 5% of theirs. In narrower gaps those were 1.3%, 7% and 27%, the last mostly in a few cases. Cross-sections typically moved under twofold, but at worst by over 10⁵ (in Ge). By the later, fuller set of those repeats, about one in nine distances between the minima, and one in seven Huang–Rhys factors, moved by 10% or more. Searching 26 crossings in all coordinates changed their barriers by about 20% of their mean, and lowered 5 by over 0.1 eV. In a small cell, VASP's HSE06 repeated 172 sums of the two relaxation energies to 0.3% of their mean in the wider gaps, and to 0.5% in the narrower. In one more it ended in another electronic state, and was 55% higher. A barrier that rests on an extended curve is rough. Searching 61 defects again, with three times the random moves, found a lower state at 7 of their 183 stable charges (4%).", "definitions": "Q is the mass-weighted distance along the straight line from the higher charge's minimum (x = 0) to the lower's (x = 1). A charge's relaxation energy is its energy at the other's structure above its own minimum. Its phonon energy is from the cell's curvature along Q about that minimum, and its Huang–Rhys factor counts the phonons in its relaxation. A barrier on the curves is the least classical energy at which the two states meet, with the carrier at its band's edge. Tunnelling or a crossing off the line can make a real activation energy far lower, and a repulsive centre's field adds to it. Marcus's is (released − λ)²/4λ, for the mean relaxation energy λ, where the two are within twofold. A capture is inverted if it releases more than the final charge's relaxation energy. Light's energies are vertical ones, between the level and that band's edge. They're given where they lie in the gap and both charges keep the carrier on the defect, and don't show that it glows. A width is at half height, for a Gaussian. It takes one vibration along the line for all those in the cell, and so is narrower than they would give wherever soft and stiff ones both take part. A cross-section is for direct capture by many phonons alone, into one final structure, and is the coefficient over √(3kT/m), with the density-of-states mass. It leaves out capture through excited or hydrogen-like states, other vibrations, Auger capture and light, so a real one can be far larger. The carrier is taken to be in its band, though many oxides trap holes by themselves. A host's atom between the sites, with an empty site beside it, has sometimes just swung aside by about 1 Å, with its bonds whole. A small v is a vacancy.", "notes_with_values_in_HSE06_unless_they_name_another_method": ["Some of these results are doubtful; see the notes after them."], "band_gap_eV": {"HSE06": 3.14, "DD-r²SCAN": 3.5, "HISS": 3.68, "r²SCAN": 2.61}, "level_above_valence_band_eV": {"HSE06": 1.15, "DD-r²SCAN": 1.33, "HISS": 1.46, "r²SCAN": 0.82}, "distance_between_the_minima_u½Å": {"HSE06": 1.23, "DD-r²SCAN": 1.22, "HISS": 1.28, "r²SCAN": 1.19}, "longest_move_of_an_atom_Å": {"HSE06": 0.16, "DD-r²SCAN": 0.16, "HISS": 0.16, "r²SCAN": 0.15}, "part_of_each_relaxation_energy_from_ions_beyond_the_cell_eV": 0.09, "states": [{"charge": 0, "net_spin_μB": 1, "structure_in_HSE06": "One Sc lies on a 4-fold site of Si, with 1 O at 2.02 Å and 5 C at 2.08 to 2.77 Å. One O lies 0.85 Å from a 4-fold site of C, with 1 C at 1.35 Å, 1 Si at 1.66 Å and 1 Sc at 2.02 Å. Those two atoms are 2.02 Å apart. Of the host's other atoms, these have drawn apart: Si–C from 1.89 to 2.65 Å.", "relaxation_energy_eV": {"HSE06": 0.64, "DD-r²SCAN": 0.65, "HISS": 0.72, "r²SCAN": 0.55}, "phonon_energy_meV": {"HSE06": 51, "DD-r²SCAN": 53, "HISS": 52, "r²SCAN": 51}, "Huang_Rhys_factor": {"HSE06": 11.0, "DD-r²SCAN": 11.0, "HISS": 13.0, "r²SCAN": 9.7}}, {"charge": -1, "net_spin_μB": 0, "structure_in_HSE06": "One Sc lies on a 4-fold site of Si, with 1 O at 1.99 Å and 5 C at 2.12 to 2.91 Å. One O lies 0.91 Å from a 4-fold site of C, with 1 C at 1.40 Å, 1 Si at 1.61 Å and 1 Sc at 1.99 Å. Those two atoms are 1.99 Å apart. Of the host's other atoms, these have drawn apart: Si–C from 1.89 to 2.73 Å.", "relaxation_energy_eV": {"HSE06": 0.7, "DD-r²SCAN": 0.71, "HISS": 0.78, "r²SCAN": 0.65}, "phonon_energy_meV": {"HSE06": 64, "DD-r²SCAN": 65, "HISS": 66, "r²SCAN": 64}, "Huang_Rhys_factor": {"HSE06": 10.0, "DD-r²SCAN": 10.0, "HISS": 11.0, "r²SCAN": 9.5}}], "electron_capture": {"reaction": "Sc_Si–O_i(0) + e⁻ → Sc_Si–O_i(-1)", "centre": "neutral", "energy_released_eV": {"HSE06": 1.99, "DD-r²SCAN": 2.17, "HISS": 2.22, "r²SCAN": 1.79}, "Marcus's_barrier_eV": {"HSE06": 0.65, "DD-r²SCAN": 0.81, "HISS": 0.72, "r²SCAN": 0.6}, "emitted_light_eV": {"HSE06": 1.29, "DD-r²SCAN": 1.46, "HISS": 1.43, "r²SCAN": 1.14}, "its_width_at_0_K_eV": {"HSE06": 0.49, "DD-r²SCAN": 0.5, "HISS": 0.52, "r²SCAN": 0.47}, "absorbed_light_that_frees_the_carrier_eV": {"HSE06": 2.63, "DD-r²SCAN": 2.83, "HISS": 2.94, "r²SCAN": 2.34}, "direct_multiphonon_cross_section_at_300_K_cm²": {"HSE06": 5.5e-20, "DD-r²SCAN": 4.1e-21, "HISS": 1.5e-20, "r²SCAN": 2.8e-19}, "its_range_among_the_hybrids_in_decades": 1.1, "in_HSE06": {"coupling_eV_per_u½Å": 0.035, "coupling_taken_at": "Sc_Si–O_i(-1)", "Sommerfeld_factor_at_300_K": 1.0, "coefficient_at_300_K_cm³_per_s": 1.1e-12, "cross_section_cm²": {"150 K": 2.4e-20, "450 K": 2e-19}, "its_activation_energy_near_300_K_eV": 0.06}}, "hole_capture": {"reaction": "Sc_Si–O_i(-1) + h⁺ → Sc_Si–O_i(0)", "centre": "attractive", "energy_released_eV": {"HSE06": 1.15, "DD-r²SCAN": 1.33, "HISS": 1.46, "r²SCAN": 0.82}, "barrier_rests_on_an_extended_curve_in": "HSE06, DD-r²SCAN, HISS and r²SCAN", "barrier_on_the_curves_eV": {"r²SCAN": 0.03}, "Marcus's_barrier_eV": {"HSE06": 0.09, "DD-r²SCAN": 0.15, "HISS": 0.17, "r²SCAN": 0.02}, "emitted_light_eV": {"HSE06": 0.51, "DD-r²SCAN": 0.67, "HISS": 0.74, "r²SCAN": 0.27}, "its_width_at_0_K_eV": {"DD-r²SCAN": 0.48, "HISS": 0.51}, "absorbed_light_that_frees_the_carrier_eV": {"HSE06": 1.85, "DD-r²SCAN": 2.04, "HISS": 2.25, "r²SCAN": 1.46}, "doubts_on_the_cross_section": "An attractive centre often captures much faster through its hydrogen-like states.", "direct_multiphonon_cross_section_at_300_K_cm²": {"HSE06": 3.7e-15, "DD-r²SCAN": 9.5e-16, "HISS": 6.3e-16, "r²SCAN": 1.8e-14}, "its_range_among_the_hybrids_in_decades": 0.8, "in_HSE06": {"coupling_eV_per_u½Å": 0.021, "coupling_taken_at": "Sc_Si–O_i(0)", "Sommerfeld_factor_at_300_K": 13.0, "coefficient_at_300_K_cm³_per_s": 3.4e-08, "cross_section_cm²": {"150 K": 6.2e-15, "450 K": 3.2e-15}, "its_activation_energy_near_300_K_eV": -0.01}}, "agreement_between_methods": {"the_level_lies": {"in the gap's lower half": "HSE06, DD-r²SCAN, HISS and r²SCAN"}, "the_lower_barrier_on_the_curves_is": {"the hole's": "HSE06, DD-r²SCAN, HISS and r²SCAN"}, "the_electron's_capture_is": {"inverted": "HSE06, DD-r²SCAN, HISS and r²SCAN"}, "the_hole's_capture_is": {"inverted": "HSE06, DD-r²SCAN, HISS and r²SCAN"}, "range_of_λ_among_the_hybrids_as_percent_of_its_mean": 11}, "atoms_in_HSE06": {"orbital_that_takes_the_carrier": "By Löwdin's projections at x = 0.5 and one k-point, which can make like atoms differ, it has 54% on C1 (mostly p) and 14% on Sc1 (mostly d), and 4% on the half of the atoms that is furthest from the defect.", "bonds_and_near_distances_that_change_most_Å_from_0_to_-1": ["C1–Sc1 2.411 → 2.151", "C5–Sc1 2.774 → 2.909", "Si1–O1 1.656 → 1.607", "C1–O1 1.354 → 1.400", "C2–Sc1 2.085 → 2.122", "C3–Sc1 2.085 → 2.121"], "columns": "atom | place at x = 0, in Å from the defect's middle | move to x = 1, in Å | moments at x = 0 and 1, in μB | Bader charges likewise", "nearest_atoms": ["O1 | 0.34 0.19 0.94 | 0.06 0.04 0.02 | 0.10 0.00 | -1.47 -1.47", "Sc1 | -0.34 -0.19 -0.94 | -0.04 -0.03 0.11 | 0.09 0.00 | 1.82 1.80", "C1 | -0.76 -0.44 1.43 | -0.03 -0.01 -0.15 | 0.47 0.00 | -0.94 -1.43", "Si1 | 1.50 0.87 1.89 | 0.01 0.01 0.02 | 0.02 0.00 | 2.97 2.98", "C2 | 1.43 -1.21 -1.37 | -0.01 0.00 0.00 | 0.00 0.00 | -2.76 -2.78", "C3 | -0.34 1.85 -1.36 | 0.00 -0.01 0.00 | 0.00 0.00 | -2.76 -2.78", "C4 | -2.12 -1.23 -1.33 | -0.03 -0.02 -0.05 | 0.03 0.00 | -2.77 -2.80", "C5 | -0.35 -0.20 -3.71 | 0.00 0.00 -0.03 | 0.00 0.00 | -2.82 -2.83", "C6 | -0.36 -2.02 3.79 | 0.00 0.00 -0.01 | 0.04 0.00 | -2.84 -2.87", "C7 | -1.93 0.69 3.79 | 0.00 0.00 -0.01 | 0.04 0.00 | -2.84 -2.87"]}, "curves_in_HSE06": {"columns": "x | Q in u½Å | the cell's energy in eV above its own minimum, of Sc_Si–O_i(0) | of Sc_Si–O_i(-1). Brackets mark a point that the curve leaves out, as one charge's electrons are changing their state there or before it, and a dash one that wasn't obtained.", "points": ["-2.74 | -3.38 | 2.617 | (4.937)", "-1.92 | -2.37 | 1.372 | 3.517", "-1.18 | -1.45 | 0.564 | 2.287", "-0.52 | -0.65 | 0.123 | 1.284", "0.00 | 0.00 | 0.000 | 0.614", "0.25 | 0.31 | 0.031 | 0.363", "0.50 | 0.62 | 0.129 | 0.169", "0.75 | 0.93 | 0.300 | 0.045", "1.00 | 1.23 | 0.550 | 0.000", "1.45 | 1.79 | (0.917) | 0.166", "1.84 | 2.27 | – | 0.631", "2.21 | 2.73 | – | 1.433", "2.58 | 3.18 | – | 2.639"]}, "host_crystal": {"primitive_cell_Å": ["3.0779 0.0000 0.0000", "-1.5390 2.6655 0.0000", "0.0000 0.0000 10.0772"], "supercell_matrix": [[0, 4, 0], [2, -1, -1], [-5, -2, 0]], "nearest_image_Å": 12.3, "means_over_directions_in_r²SCAN": {"optical_permittivity": 6.64, "static_permittivity": 10.0, "mean_longitudinal_optical_phonon_meV": 121}, "masses_of_one_band_and_valley_in_HSE06": {"electron": {"density_of_states": 0.35, "harmonic_mean": 0.34}, "hole": {"density_of_states": 1.6, "harmonic_mean": 0.68}}}, "notes_on_the_results": {"notes_with_values_in_HSE06_unless_they_name_another_method": ["In r²SCAN the carrier changes its orbital on the defect between the minima. The curves keep to one orbital, so barriers beyond that change are less sure."]}, "run_times": ["HSE06 relaxation and search for lower electronic states in our DFT code, 3 runs (161 atoms): 27 to 32 s each on one H100.", "HSE06 in our DFT code: both charges' relaxations, the points of both curves, and the searches for lower electronic states (161 atoms): 205 s on one H100.", "HSE06 relaxation of the perfect supercell, and band edges in the primitive cell, in our DFT code (160 atoms): 17 s on one H200.", "HSE06 electron–phonon couplings with the band edges in our DFT code (161 atoms): 144 s on one H100.", "DD-r²SCAN in our DFT code: both charges' relaxations, the points of both curves, and the searches for lower electronic states (161 atoms): 273 s on one H100.", "DD-r²SCAN relaxation of the perfect supercell, and band edges in the primitive cell, in our DFT code (160 atoms): 22 s on one H200.", "HISS in our DFT code: both charges' relaxations, the points of both curves, and the searches for lower electronic states (161 atoms): 267 s on one H100.", "HISS relaxation of the perfect supercell, and band edges in the primitive cell, in our DFT code (160 atoms): 24 s on one H200.", "r²SCAN in our DFT code: both charges' relaxations, the points of both curves, and the searches for lower electronic states (161 atoms): 1,733 s on 32 vCPUs (AMD EPYC 9755).", "r²SCAN relaxation of the perfect supercell, and band edges in the primitive cell, in our DFT code (160 atoms): 27 s on 32 vCPUs (AMD EPYC)."]}